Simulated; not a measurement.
{"material": "amorphous Si₀.₉Ba₀.₁O₁.₃₈N₀.₃₅ on GaN", "family": "amorphous insulators on GaN and silicon carbide", "design": {"channel": "GaN", "host": "Si", "guest": "Ba", "share": 0.1, "nitrogen": 0.2}, "what": "one cell of amorphous Si₀.₉Ba₀.₁O₁.₃₈N₀.₃₅", "formula": "Ba4N14O57Si37", "method": "Quenched from the melt with the learned potential PET-MAD, which also gave the vibrations, and relaxed with its cell in r²SCAN (our DFT code). The gap with vibrations is from one snapshot, so its difference from the gap at rest is noisy. A gap is at Γ. It passes over one filled level for every 20 anions, and up to as many empty ones that are spread over fewer than ten atoms. The optical permittivity is from r²SCAN in VASP.", "check_against_measurements": {"summary": "Barriers for holes were compared with 18 photoemission values from three groups, mostly of simple oxides on GaN. A change of insulator within one group's values was 0.63 eV off, against 1.03 eV for predicting no change, but among the metal oxides alone it was hardly better than predicting no change. Barriers for electrons failed the same check (1.6 eV off, no better than no change), and oxynitrides, the interface's own dipole and the other properties are unchecked.", "properties": {"barrier for holes": {"bar": "missed, with an error in a change of 0.63 eV, where 0.5 was allowed and predicting no change gives 1.03", "least_change_taken_as_resolved": "0.65 eV"}}, "failed": {"barrier for electrons": "an error in a change of 1.63 eV, against a bar of 0.50 and 1.60 for predicting no change"}}, "known_limit": "Against 12 measured cases on GaN and SiC, ten of this method's conduction edges were within about 0.8 eV, as often high as low. MgO's was about 3 eV too low, and that of an oxide of Al and Ti 1.5 eV too high. So a change in the barrier for electrons between insulators was no better than predicting none.", "caveats": ["By our own rule, a cell is partly crystallised if its cations' strongest Bragg peak is over half a perfect crystal's. Glassy ones have 0.15 to 0.4 of it, and some lie between.", "The hybrid's gaps of these glasses can miss those of real films by about 2 eV either way. Silica's is 9.9 eV against a measured 8.9 (Afanas'ev and Stesmans, 2000), and MgO's barriers on GaN are 2.3 eV for holes and 0.1 for electrons, against a measured 1.2 and 2.8 (Supardan and colleagues, 2019)."], "quench_ps": 14.1, "partly_crystallised": false, "density_g_cm3": 2.643, "optical_permittivity_zz": 2.425, "gap_ev": {"r2scan": 4.236, "hse06": 5.149, "dielectric_dependent_pbe0": 7.373, "dielectric_dependent_pbe0_with_vibrations": 7.316}, "cations": {"Ba": {"anions_around": 5.25, "median_bond_angstrom": 2.76}, "Si": {"anions_around": 4.027, "median_bond_angstrom": 1.644}}, "largest_force_left_ev_angstrom": 0.033, "structure_from_learned_potential": {"lattice_angstrom": [[11.857, 0.0, 0.0], [0.0, 11.857, 0.0], [0.0, 0.0, 11.857]], "sites_fractional": [["N", 0.8581, 0.3773, 0.8343], ["O", 0.5692, 0.6868, 0.8947], ["Si", 0.1768, 0.1932, 0.8987], ["Si", 0.1716, 0.85, 0.28], ["Si", 0.129, 0.9286, 0.8524], ["O", 0.2535, 0.5978, 0.619], ["N", 0.0384, 0.2647, 0.1821], ["Si", 0.5599, 0.726, 0.2579], ["Si", 0.5059, 0.3163, 0.1703], ["O", 0.4713, 0.2269, 0.2663], ["Si", 0.7401, 0.0753, 0.247], ["O", 0.5713, 0.6475, 0.3645], ["O", 0.9838, 0.4196, 0.0144], ["Si", 0.3916, 0.6859, 0.1499], ["Si", 0.494, 0.1087, 0.3294], ["Si", 0.8158, 0.2947, 0.7277], ["Si", 0.9221, 0.7912, 0.7954], ["O", 0.7777, 0.3648, 0.6069], ["Si", 0.3785, 0.2865, 0.7329], ["O", 0.5101, 0.277, 0.7735], ["O", 0.0716, 0.276, 0.86], ["O", 0.4764, 0.5961, 0.65], ["Si", 0.7543, 0.3223, 0.2412], ["Si", 0.3054, 0.5854, 0.9452], ["O", 0.3133, 0.589, 0.2139], ["O", 0.3349, 0.6967, 0.0271], ["O", 0.1698, 0.6041, 0.9285], ["Ba", 0.357, 0.6579, 0.4489], ["O", 0.5606, 0.0933, 0.8977], ["O", 0.7158, 0.2088, 0.7714], ["O", 0.999, 0.663, 0.0631], ["N", 0.8047, 0.0578, 0.5592], ["O", 0.729, 0.3365, 0.3776], ["O", 0.522, 0.884, 0.9926], ["O", 0.2203, 0.8738, 0.7573], ["Si", 0.744, 0.8592, 0.1532], ["Si", 0.6793, 0.008, 0.6113], ["O", 0.36, 0.1898, 0.638], ["O", 0.6401, 0.3403, 0.1674], ["N", 0.8556, 0.4207, 0.2086], ["N", 0.8064, 0.1947, 0.2032], ["Si", 0.4359, 0.0873, 0.591], ["O", 0.2296, 0.8248, 0.3966], ["O", 0.6399, 0.7058, 0.708], ["N", 0.3192, 0.4607, 0.0215], ["O", 0.7126, 0.9924, 0.1386], ["Si", 0.5881, 0.165, 0.78], ["Si", 0.3221, 0.0268, 0.1738], ["O", 0.9835, 0.6825, 0.8505], ["O", 0.9159, 0.2109, 0.6858], ["Si", 0.9192, 0.5076, 0.306], ["O", 0.8794, 0.8472, 0.1732], ["O", 0.4515, 0.2834, 0.0482], ["O", 0.8531, 0.7634, 0.6776], ["O", 0.8795, 0.8398, 0.4676], ["Ba", 0.7432, 0.6749, 0.4883], ["Si", 0.8241, 0.35, 0.4781], ["N", 0.1509, 0.0582, 0.8844], ["Ba", 0.8017, 0.5553, 0.9523], ["O", 0.6697, 0.9195, 0.5003], ["N", 0.2169, 0.2449, 0.0314], ["Si", 0.8057, 0.9507, 0.4585], ["N", 0.8339, 0.0025, 0.3268], ["O", 0.032, 0.0709, 0.5439], ["O", 0.9684, 0.0465, 0.1469], ["N", 0.5354, 0.6735, 0.121], ["O", 0.6295, 0.0949, 0.3223], ["O", 0.7073, 0.7813, 0.0477], ["O", 0.3545, 0.4071, 0.6765], ["O", 0.8006, 0.7999, 0.8634], ["Si", 0.956, 0.3173, 0.917], ["Si", 0.0256, 0.6459, 0.1975], ["Si", 0.3315, 0.3167, 0.982], ["Si", 0.9322, 0.1765, 0.1301], ["N", 0.3022, 0.2649, 0.8503], ["O", 0.3883, 0.9832, 0.842], ["Si", 0.4991, 0.6762, 0.7668], ["Si", 0.7301, 0.7993, 0.7431], ["O", 0.0544, 0.9195, 0.3049], ["Si", 0.3229, 0.4592, 0.1672], ["O", 0.3853, 0.0445, 0.0523], ["Si", 0.3498, 0.5433, 0.6921], ["O", 0.243, 0.3605, 0.2198], ["O", 0.4229, 0.7727, 0.2548], ["O", 0.9105, 0.2469, 0.4713], ["Si", 0.5755, 0.7589, 0.0096], ["Si", 0.4675, 0.004, 0.9494], ["O", 0.6669, 0.813, 0.2587], ["Si", 0.077, 0.6983, 0.9522], ["O", 0.4526, 0.1041, 0.4574], ["N", 0.5669, 0.0884, 0.6543], ["O", 0.2448, 0.9136, 0.1821], ["O", 0.6936, 0.9265, 0.7221], ["O", 0.0061, 0.896, 0.7832], ["O", 0.2398, 0.1297, 0.2182], ["O", 0.1185, 0.8278, 0.9524], ["Si", 0.3538, 0.903, 0.7391], ["O", 0.9107, 0.6456, 0.2843], ["O", 0.3681, 0.9693, 0.6186], ["O", 0.9107, 0.2135, 0.0003], ["Si", 0.9242, 0.1427, 0.5671], ["Si", 0.1834, 0.2448, 0.1668], ["Ba", 0.0874, 0.8786, 0.5536], ["O", 0.4387, 0.7976, 0.7378], ["O", 0.886, 0.4735, 0.4355], ["O", 0.1247, 0.7313, 0.2253], ["Si", 0.9396, 0.9522, 0.2424], ["O", 0.4498, 0.4329, 0.2113], ["N", 0.0485, 0.5049, 0.2301], ["N", 0.38, 0.5924, 0.826], ["O", 0.426, 0.0128, 0.2621], ["Si", 0.9924, 0.398, 0.1499]]}, "structure_after_r2scan": {"lattice_angstrom": [[11.904, -0.263, 0.279], [-0.263, 11.976, 0.172], [0.279, 0.172, 11.897]], "sites_fractional": [["N", 0.8734, 0.3724, 0.8254], ["O", 0.5705, 0.6923, 0.8972], ["Si", 0.1848, 0.1969, 0.8983], ["Si", 0.1547, 0.8483, 0.28], ["Si", 0.1402, 0.933, 0.8537], ["O", 0.2701, 0.5728, 0.6273], ["N", 0.0305, 0.2639, 0.1782], ["Si", 0.5421, 0.7274, 0.2582], ["Si", 0.4996, 0.3193, 0.1734], ["O", 0.4624, 0.227, 0.2702], ["Si", 0.7306, 0.0693, 0.2396], ["O", 0.5415, 0.6537, 0.3702], ["O", 0.9867, 0.4167, 0.0088], ["Si", 0.3828, 0.6829, 0.1485], ["Si", 0.4843, 0.1099, 0.3335], ["Si", 0.8276, 0.2899, 0.7233], ["Si", 0.9346, 0.7953, 0.7993], ["O", 0.7768, 0.3545, 0.6062], ["Si", 0.4029, 0.288, 0.7394], ["O", 0.5288, 0.2716, 0.7849], ["O", 0.0826, 0.2763, 0.8574], ["O", 0.4942, 0.6119, 0.6486], ["Si", 0.7468, 0.315, 0.2407], ["Si", 0.3093, 0.5845, 0.9434], ["O", 0.3034, 0.5827, 0.2152], ["O", 0.3347, 0.6941, 0.0247], ["O", 0.177, 0.6072, 0.9206], ["Ba", 0.3269, 0.6591, 0.4474], ["O", 0.5674, 0.0874, 0.9071], ["O", 0.7309, 0.2002, 0.7794], ["O", 0.0032, 0.6601, 0.0562], ["N", 0.8109, 0.0576, 0.5516], ["O", 0.7203, 0.3237, 0.3784], ["O", 0.5191, 0.8799, 0.0027], ["O", 0.2289, 0.8756, 0.7598], ["Si", 0.7366, 0.8579, 0.1495], ["Si", 0.6864, 0.0105, 0.6181], ["O", 0.3787, 0.1898, 0.6516], ["O", 0.635, 0.3402, 0.1714], ["N", 0.8504, 0.415, 0.2039], ["N", 0.7976, 0.1922, 0.1969], ["Si", 0.4513, 0.0913, 0.6004], ["O", 0.2021, 0.8228, 0.3992], ["O", 0.6535, 0.7164, 0.7129], ["N", 0.3179, 0.462, 0.0236], ["O", 0.711, 0.9895, 0.1315], ["Si", 0.6006, 0.1602, 0.7893], ["Si", 0.3126, 0.0297, 0.1817], ["O", 0.9956, 0.6864, 0.8458], ["O", 0.9242, 0.2127, 0.6705], ["Si", 0.9082, 0.5052, 0.2972], ["O", 0.8697, 0.8465, 0.1695], ["O", 0.4497, 0.2904, 0.0513], ["O", 0.8716, 0.7772, 0.6801], ["O", 0.8594, 0.8378, 0.4661], ["Ba", 0.7086, 0.6749, 0.494], ["Si", 0.8157, 0.3464, 0.4732], ["N", 0.1621, 0.0624, 0.8826], ["Ba", 0.8125, 0.5453, 0.945], ["O", 0.6614, 0.9248, 0.5117], ["N", 0.2166, 0.2444, 0.0312], ["Si", 0.7953, 0.9505, 0.4558], ["N", 0.8202, 0.9986, 0.3205], ["O", 0.0374, 0.0885, 0.5177], ["O", 0.962, 0.0483, 0.1433], ["N", 0.5263, 0.6709, 0.1252], ["O", 0.6152, 0.0867, 0.3088], ["O", 0.7038, 0.7808, 0.0468], ["O", 0.4031, 0.4077, 0.676], ["O", 0.8115, 0.7983, 0.8672], ["Si", 0.965, 0.3155, 0.9113], ["Si", 0.0227, 0.6431, 0.1903], ["Si", 0.3339, 0.3217, 0.9843], ["Si", 0.9265, 0.1759, 0.1259], ["N", 0.3132, 0.2751, 0.8523], ["O", 0.393, 0.9771, 0.8539], ["Si", 0.5087, 0.6833, 0.77], ["Si", 0.747, 0.8072, 0.7467], ["O", 0.0375, 0.9137, 0.2994], ["Si", 0.3178, 0.4565, 0.1689], ["O", 0.3897, 0.043, 0.0637], ["Si", 0.3751, 0.5381, 0.693], ["O", 0.2338, 0.3553, 0.2199], ["O", 0.4074, 0.7731, 0.2486], ["O", 0.9076, 0.2542, 0.4578], ["Si", 0.5734, 0.7572, 0.0128], ["Si", 0.4691, 0.9982, 0.96], ["O", 0.6528, 0.8128, 0.2566], ["Si", 0.0869, 0.6991, 0.9462], ["O", 0.4644, 0.1121, 0.4667], ["N", 0.5787, 0.0899, 0.6639], ["O", 0.2347, 0.9156, 0.1846], ["O", 0.7106, 0.9326, 0.7297], ["O", 0.018, 0.9036, 0.7889], ["O", 0.2273, 0.1287, 0.2176], ["O", 0.1267, 0.829, 0.9528], ["Si", 0.3643, 0.9031, 0.7475], ["O", 0.9025, 0.641, 0.2717], ["O", 0.3841, 0.9717, 0.6274], ["O", 0.9133, 0.2108, 0.9952], ["Si", 0.9281, 0.1502, 0.5502], ["Si", 0.1745, 0.2421, 0.1662], ["Ba", 0.0645, 0.8961, 0.5497], ["O", 0.4472, 0.8012, 0.7458], ["O", 0.8694, 0.4737, 0.4276], ["O", 0.1192, 0.7302, 0.2218], ["Si", 0.9279, 0.95, 0.2375], ["O", 0.4424, 0.4325, 0.2117], ["N", 0.0415, 0.5042, 0.2241], ["N", 0.3935, 0.5881, 0.8263], ["O", 0.4009, 0.0181, 0.2815], ["Si", 0.9897, 0.3963, 0.1457]]}, "run_times": ["r²SCAN and HSE06 on the channel's crystal in our DFT code (4 atoms): 11 s on 16 vCPUs (Intel Xeon).", "melt, quench and vibrations of the glass with PET-MAD, 6 runs (112 atoms): 2,120 to 2,787 s each on 4 vCPUs (AMD EPYC).", "r²SCAN relaxation of the glass in our DFT code, 6 runs (112 atoms): 194 to 450 s each on 16 vCPUs (Intel Xeon).", "levels of the glass in our DFT code, once with HSE06 and twice with dielectric-dependent PBE0, 6 runs (112 atoms): 291 to 710 s each on 16 vCPUs (Intel Xeon).", "melt and quench of the insulator on the channel with PET-MAD, 10 runs (304 atoms): 687 to 2,940 s each on 16 vCPUs (AMD EPYC, Intel Xeon).", "r²SCAN relaxation of the stack in our DFT code, 10 runs (394 atoms): 501 to 1,030 s each on 16 vCPUs (Intel Xeon)."]}